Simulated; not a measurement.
{"material": "amorphous Hf₀.₅Y₀.₅O₁.₅N₀.₁₇ on 4H-SiC", "family": "amorphous insulators on GaN and silicon carbide", "design": {"channel": "4H-SiC", "host": "Y", "guest": "Hf", "share": 0.5, "nitrogen": 0.1}, "what": "one cell of amorphous Hf₀.₅Y₀.₅O₁.₅N₀.₁₇", "formula": "Hf18Y18N6O54", "method": "Quenched from the melt with the learned potential PET-MAD, which also gave the vibrations, and relaxed with its cell in r²SCAN (our DFT code). The gap with vibrations is from one snapshot, so its difference from the gap at rest is noisy. A gap is at Γ. It passes over one filled level for every 20 anions, and up to as many empty ones that are spread over fewer than ten atoms. The optical permittivity is from r²SCAN in VASP.", "check_against_measurements": {"summary": "Barriers for holes were compared with 18 photoemission values from three groups, mostly of simple oxides on GaN. A change of insulator within one group's values was 0.63 eV off, against 1.03 eV for predicting no change, but among the metal oxides alone it was hardly better than predicting no change. Barriers for electrons failed the same check (1.6 eV off, no better than no change), and oxynitrides, the interface's own dipole and the other properties are unchecked.", "properties": {"barrier for holes": {"bar": "missed, with an error in a change of 0.63 eV, where 0.5 was allowed and predicting no change gives 1.03", "least_change_taken_as_resolved": "0.65 eV"}}, "failed": {"barrier for electrons": "an error in a change of 1.63 eV, against a bar of 0.50 and 1.60 for predicting no change"}}, "known_limit": "Against 12 measured cases on GaN and SiC, ten of this method's conduction edges were within about 0.8 eV, as often high as low. MgO's was about 3 eV too low, and that of an oxide of Al and Ti 1.5 eV too high. So a change in the barrier for electrons between insulators was no better than predicting none.", "caveats": ["By our own rule, a cell is partly crystallised if its cations' strongest Bragg peak is over half a perfect crystal's. Glassy ones have 0.15 to 0.4 of it, and some lie between.", "The hybrid's gaps of these glasses can miss those of real films by about 2 eV either way. Silica's is 9.9 eV against a measured 8.9 (Afanas'ev and Stesmans, 2000), and MgO's barriers on GaN are 2.3 eV for holes and 0.1 for electrons, against a measured 1.2 and 2.8 (Supardan and colleagues, 2019)."], "quench_ps": 14.4, "partly_crystallised": false, "density_g_cm3": 6.997, "optical_permittivity_zz": 4.124, "gap_ev": {"r2scan": 3.865, "hse06": 4.695, "dielectric_dependent_pbe0": 5.369, "dielectric_dependent_pbe0_with_vibrations": 5.158}, "cations": {"Hf": {"anions_around": 5.556, "median_bond_angstrom": 2.079}, "Y": {"anions_around": 6.444, "median_bond_angstrom": 2.301}}, "largest_force_left_ev_angstrom": 0.03, "structure_from_learned_potential": {"lattice_angstrom": [[11.162, 0.0, 0.0], [0.0, 11.162, 0.0], [0.0, 0.0, 11.162]], "sites_fractional": [["O", 0.3378, 0.8323, 0.5292], ["O", 0.3315, 0.1115, 0.1173], ["Hf", 0.2834, 0.2815, 0.0221], ["Hf", 0.923, 0.7293, 0.633], ["O", 0.7863, 0.8767, 0.4813], ["Y", 0.2773, 0.9781, 0.9653], ["O", 0.2375, 0.5906, 0.7714], ["O", 0.0497, 0.8222, 0.7426], ["Y", 0.6014, 0.3013, 0.712], ["Hf", 0.3896, 0.5437, 0.8528], ["O", 0.5664, 0.9535, 0.606], ["Y", 0.8378, 0.6203, 0.0842], ["O", 0.3849, 0.693, 0.2562], ["Hf", 0.7534, 0.9712, 0.2057], ["Y", 0.0647, 0.4141, 0.1988], ["O", 0.9468, 0.7626, 0.9932], ["Hf", 0.706, 0.0324, 0.518], ["O", 0.4661, 0.272, 0.0488], ["O", 0.6275, 0.8508, 0.2421], ["O", 0.6504, 0.2218, 0.8855], ["Y", 0.3387, 0.3474, 0.4586], ["N", 0.993, 0.5776, 0.7107], ["Y", 0.85, 0.4487, 0.5342], ["Hf", 0.996, 0.1425, 0.9975], ["Y", 0.4933, 0.8736, 0.7771], ["O", 0.0716, 0.1053, 0.4303], ["Hf", 0.1964, 0.8765, 0.6438], ["O", 0.4016, 0.6205, 0.0119], ["N", 0.896, 0.7978, 0.2652], ["O", 0.2465, 0.4472, 0.1032], ["O", 0.7457, 0.4425, 0.7026], ["O", 0.1793, 0.3143, 0.3398], ["Hf", 0.9862, 0.6492, 0.3618], ["Y", 0.1831, 0.1124, 0.2562], ["Y", 0.4898, 0.1851, 0.2374], ["Y", 0.7143, 0.7334, 0.3763], ["O", 0.9114, 0.0272, 0.5871], ["Hf", 0.0665, 0.2752, 0.4788], ["O", 0.3168, 0.3684, 0.8647], ["O", 0.5441, 0.4496, 0.842], ["Y", 0.6761, 0.6064, 0.8067], ["Y", 0.9209, 0.4386, 0.8402], ["Hf", 0.0241, 0.8601, 0.133], ["Y", 0.0925, 0.6801, 0.8791], ["O", 0.0486, 0.8059, 0.5048], ["O", 0.94, 0.3245, 0.3555], ["O", 0.0954, 0.9326, 0.2859], ["O", 0.2886, 0.8608, 0.7947], ["O", 0.9293, 0.0357, 0.8531], ["O", 0.4956, 0.6765, 0.7757], ["N", 0.8201, 0.0727, 0.3413], ["O", 0.1052, 0.0052, 0.0618], ["O", 0.8782, 0.9765, 0.0776], ["O", 0.4631, 0.905, 0.9951], ["Y", 0.5389, 0.7498, 0.0979], ["Hf", 0.6051, 0.466, 0.3167], ["O", 0.6321, 0.0813, 0.1283], ["O", 0.3445, 0.1429, 0.3666], ["Y", 0.416, 0.0463, 0.5158], ["O", 0.6498, 0.9722, 0.8617], ["N", 0.1902, 0.3337, 0.6059], ["O", 0.958, 0.2549, 0.8585], ["O", 0.4552, 0.379, 0.3069], ["O", 0.4167, 0.0848, 0.8421], ["O", 0.4391, 0.2379, 0.6071], ["O", 0.6918, 0.7319, 0.9779], ["O", 0.8841, 0.2332, 0.1174], ["O", 0.0453, 0.4964, 0.4738], ["O", 0.7233, 0.16, 0.65], ["O", 0.6595, 0.3269, 0.2007], ["O", 0.189, 0.1597, 0.9081], ["O", 0.782, 0.7601, 0.738], ["O", 0.2389, 0.0441, 0.6267], ["O", 0.1181, 0.2432, 0.1099], ["O", 0.7102, 0.3688, 0.421], ["Hf", 0.3912, 0.6803, 0.439], ["Hf", 0.8064, 0.2465, 0.2772], ["O", 0.9092, 0.5363, 0.2458], ["O", 0.5807, 0.0942, 0.4049], ["N", 0.8503, 0.6395, 0.4866], ["Hf", 0.963, 0.955, 0.4171], ["O", 0.6561, 0.5926, 0.1977], ["Hf", 0.8899, 0.1466, 0.7148], ["Hf", 0.5546, 0.0828, 0.9578], ["Y", 0.2796, 0.2112, 0.7389], ["Hf", 0.159, 0.5112, 0.6164], ["N", 0.3025, 0.5487, 0.507], ["O", 0.0121, 0.5258, 0.9924], ["O", 0.1365, 0.6058, 0.2628], ["O", 0.9423, 0.2885, 0.615], ["Hf", 0.2642, 0.6246, 0.1429], ["O", 0.7677, 0.4956, 0.9496], ["O", 0.5594, 0.613, 0.4328], ["Y", 0.6317, 0.3665, 0.0086], ["Y", 0.8185, 0.8791, 0.8927], ["O", 0.1802, 0.7635, 0.0584]]}, "structure_after_r2scan": {"lattice_angstrom": [[11.505, 0.067, -0.182], [0.067, 10.839, -0.148], [-0.182, -0.148, 10.969]], "sites_fractional": [["O", 0.3335, 0.8449, 0.5419], ["O", 0.3241, 0.1094, 0.1256], ["Hf", 0.2826, 0.2742, 0.0242], ["Hf", 0.927, 0.7331, 0.6417], ["O", 0.8243, 0.9005, 0.5293], ["Y", 0.2689, 0.9625, 0.9758], ["O", 0.2369, 0.6022, 0.7718], ["O", 0.0573, 0.8147, 0.7509], ["Y", 0.6062, 0.2835, 0.7164], ["Hf", 0.3865, 0.5497, 0.8511], ["O", 0.5805, 0.9126, 0.5591], ["Y", 0.8291, 0.613, 0.0807], ["O", 0.3771, 0.7105, 0.2617], ["Hf", 0.7615, 0.948, 0.2145], ["Y", 0.0493, 0.4097, 0.178], ["O", 0.9444, 0.7538, 0.0019], ["Hf", 0.7036, 0.0392, 0.5106], ["O", 0.4672, 0.2489, 0.0337], ["O", 0.639, 0.8276, 0.2667], ["O", 0.6661, 0.2236, 0.8997], ["Y", 0.3347, 0.3524, 0.4471], ["N", 0.9898, 0.5693, 0.7108], ["Y", 0.8481, 0.4487, 0.534], ["Hf", 0.9757, 0.1298, 0.0133], ["Y", 0.4778, 0.8794, 0.7642], ["O", 0.0506, 0.1205, 0.4082], ["Hf", 0.1809, 0.9029, 0.6415], ["O", 0.3952, 0.6224, 0.0176], ["N", 0.8978, 0.8168, 0.2769], ["O", 0.2347, 0.4524, 0.1162], ["O", 0.7382, 0.4355, 0.6959], ["O", 0.1696, 0.316, 0.3324], ["Hf", 0.973, 0.6544, 0.3641], ["Y", 0.1809, 0.1124, 0.2577], ["Y", 0.4904, 0.1724, 0.2327], ["Y", 0.69, 0.759, 0.4485], ["O", 0.0222, 0.017, 0.6137], ["Hf", 0.0665, 0.2897, 0.4772], ["O", 0.3128, 0.3806, 0.878], ["O", 0.536, 0.4446, 0.835], ["Y", 0.6683, 0.5993, 0.8002], ["Y", 0.9119, 0.422, 0.83], ["Hf", 0.035, 0.8431, 0.1458], ["Y", 0.0832, 0.6656, 0.8828], ["O", 0.0521, 0.7915, 0.5041], ["O", 0.9252, 0.3313, 0.3713], ["O", 0.1091, 0.9254, 0.2983], ["O", 0.2847, 0.8886, 0.7883], ["O", 0.9168, 0.0248, 0.8573], ["O", 0.4917, 0.6781, 0.7709], ["N", 0.8106, 0.0668, 0.353], ["O", 0.0975, 0.9996, 0.0685], ["O", 0.8758, 0.9806, 0.0853], ["O", 0.4569, 0.9104, 0.9799], ["Y", 0.5366, 0.7533, 0.1022], ["Hf", 0.5959, 0.4662, 0.3125], ["O", 0.6282, 0.0485, 0.1257], ["O", 0.3442, 0.1425, 0.3671], ["Y", 0.419, 0.051, 0.5174], ["O", 0.6439, 0.957, 0.8501], ["N", 0.1974, 0.3506, 0.6018], ["O", 0.9762, 0.2391, 0.8626], ["O", 0.4522, 0.3766, 0.2968], ["O", 0.4667, 0.1016, 0.7834], ["O", 0.4447, 0.2582, 0.5956], ["O", 0.6894, 0.7366, 0.9926], ["O", 0.889, 0.2453, 0.1316], ["O", 0.0436, 0.5041, 0.4663], ["O", 0.7529, 0.1473, 0.6498], ["O", 0.6503, 0.3078, 0.2], ["O", 0.2339, 0.147, 0.8985], ["O", 0.786, 0.7459, 0.7439], ["O", 0.2513, 0.0664, 0.6127], ["O", 0.1149, 0.2369, 0.0924], ["O", 0.7079, 0.3716, 0.4159], ["Hf", 0.3896, 0.6944, 0.445], ["Hf", 0.7983, 0.247, 0.2858], ["O", 0.9003, 0.534, 0.2436], ["O", 0.5765, 0.1123, 0.4103], ["N", 0.8409, 0.6457, 0.4887], ["Hf", 0.9751, 0.9548, 0.4221], ["O", 0.6262, 0.5574, 0.1605], ["Hf", 0.9242, 0.1304, 0.7121], ["Hf", 0.562, 0.085, 0.9472], ["Y", 0.3006, 0.2245, 0.7331], ["Hf", 0.161, 0.5291, 0.61], ["N", 0.2942, 0.5617, 0.4908], ["O", 0.9983, 0.5078, 0.9938], ["O", 0.1048, 0.6614, 0.2298], ["O", 0.9515, 0.2923, 0.625], ["Hf", 0.2595, 0.6321, 0.1478], ["O", 0.761, 0.4878, 0.9408], ["O", 0.553, 0.614, 0.4352], ["Y", 0.6159, 0.3816, 0.017], ["Y", 0.807, 0.8744, 0.9029], ["O", 0.1893, 0.7685, 0.0422]]}, "run_times": ["r²SCAN and HSE06 on the channel's crystal in our DFT code (8 atoms): 8 s on 16 vCPUs (Intel Xeon).", "melt, quench and vibrations of the glass with PET-MAD, 6 runs (96 atoms): 2,187 to 2,296 s each on 4 vCPUs (AMD EPYC).", "r²SCAN relaxation of the glass in our DFT code, 6 runs (96 atoms): 299 to 790 s each on 16 vCPUs (AMD EPYC).", "levels of the glass in our DFT code, once with HSE06 and twice with dielectric-dependent PBE0, 6 runs (96 atoms): 404 to 632 s each on 16 vCPUs (AMD EPYC, Intel Xeon).", "melt and quench of the insulator on the channel with PET-MAD, 10 runs (270 atoms): 1,047 to 4,029 s each on 16 vCPUs (AMD EPYC).", "r²SCAN relaxation of the stack in our DFT code, 10 runs (366 atoms): 228 to 447 s each on 16 vCPUs (AMD EPYC, Intel Xeon)."]}